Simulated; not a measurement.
{"formula": "Fe3Si", "space_group": "Fm-3m", "property": "the elastic constants, and the bulk, shear and Young's moduli", "method": {"name": "small strains, starting from the crystal as relaxed in RPBE", "program": "our DFT code", "run_in": "RPBE", "as_run": ["The constants hold only for small strains, and can differ under ones of about 2%.", "Our DFT code strained the relaxed crystal, in RPBE."], "in_general": "The cell is strained slightly along each independent direction, its atoms are relaxed, and the elastic constants are read from the stresses, in the ground state's own method and magnetic order. The moduli are Hill's means for a dense polycrystal at 0 K. They say how a perfect crystal gives at first, and nothing of when it yields or breaks. Our DFT code, VASP or ABINIT gives the forces and stresses, and our own scripts fit the constants to them. Outside our DFT code they also relax the atoms, and they correct VASP's stress for its cutoff."}, "notes": ["Our DFT code strained the relaxed crystal, in RPBE."], "structure": {"cell": {"a": 5.647}, "sites": [["Fe", "4a", 0, 0, 0], ["Fe", "8c", 0.25, 0.25, 0.25], ["Si", "4b", 0.5, 0.5, 0.5]], "relaxed_in": "RPBE", "starting_structure": "a measured one from the Crystallography Open Database"}, "values": {"bulk_modulus_in_GPa": 206, "shear_modulus_in_GPa": 90, "Young's_modulus_in_GPa": 237}, "notes_on_the_results": {"notes": ["Elastic constants in GPa (atoms relaxed under strains of about 1%): C₁₁ = 271, C₁₂ = 174, C₄₄ = 137.", "A polycrystal, by Hill's mean: bulk modulus 206 GPa, shear modulus 90.5 GPa, Young's modulus 237 GPa, Poisson's ratio 0.31.", "The constants hold only for small strains, and can differ under ones of about 2%.", "A metal's strains are usually 2%, and under smaller ones its constants can depend more on the k-mesh.", "The run times, inputs and messages also cover cells under larger strains, which were set aside."]}, "run_times": {"this_calculation": ["Our DFT code, RPBE relaxation in a fixed cell for the elastic constants, 3 runs (4 atoms, 19×19×19 k-mesh, spin-polarised): from 4 s (1 step) to 46 s (3 steps) on 16 vCPUs (AMD EPYC), summing to 91 s.", "Our DFT code, RPBE relaxation in a fixed cell for the elastic constants, 2 runs (4 atoms, 19×19×19 k-mesh, spin-polarised, 3 steps): 2.5 to 3.5 min each on 4 vCPUs (Intel Xeon).", "Together these used 48 vCPU-minutes."]}}